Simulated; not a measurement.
{"title": "Infrared bands of the groups that end hydroxylated tetragonal SrTiO₃(001), SrO-ended, with 3.3 OH that bridge two Sr and 3.3 lattice OH per nm²", "sort": "a face's ending", "surface": "hydroxylated tetragonal SrTiO₃(001), SrO-ended, with 3.3 OH that bridge two Sr and 3.3 lattice OH per nm²", "series": [{"series": "faces that are ended with OH", "what_changes": "the surface", "here": "hydroxylated tetragonal SrTiO₃(001), SrO-ended, with 3.3 OH that bridge two Sr and 3.3 lattice OH per nm²"}], "method": {"structures": "The slab was cut from the bulk crystal, with 5 planes, of which the lowest 2 are held. Water was split on it, at places that were sought with the learned potential PET-MAD and ranked in r²SCAN+rVV10. Its back has the same ending, which is held too. This slab is the plain cut of the crystal's low-temperature form, and leaves out any reconstruction of the real face. Its octahedra have turned to tilt mainly about an axis in the plane, unlike the bare slab's. Its indices are the cubic cell's. r²SCAN+rVV10 in our DFT code relaxed the slab. The periodic cell is 11.00 by 11.00 Å at 90°, with about 10 Å of vacuum along z. For this record each method relaxed all but the 52 held atoms again, in that same cell, by our quasi-Newton optimiser on VASP's forces, to 0.015 eV/Å unless a doubt says otherwise.", "dft": "Plane-wave PAW DFT in VASP 6.6.1, with a cutoff of 520 eV, a 2×2 mesh of k-points shifted from Γ by 0.5 and 0.5 of a step, Gaussian smearing of 0.01 eV, a dipole correction, and no spin unless a note says so. A value is r²SCAN+rVV10's unless it names another method.", "vibrations": "Each method's force constants are from central differences of its forces, at ±0.03 Å, or ±0.015 Å for an H on C, N, O, F or another H. Only the atoms whose positions are listed move: the top's ending groups, and usually the atoms that hold them. The others are held in place, and atoms that a translation of the slab relates share their constants.", "bands": "A band gathers nearby modes with one assignment, and gives their summed intensity and their mean wavenumber, weighted by the intensities of r²SCAN+rVV10's modes. Another method's modes, and those with every moving H replaced by D, are matched by overlap, and left out where that is poor. Modes under 300 cm⁻¹ aren't given, nor the slab's own, nor most that are dark because like groups move out of phase. A band's coupling is the kinetic energy that the held neighbours would have as free masses, as a share of its own. It's stated from 4%, where the band is less sure, and the band is left out from 8%, or from 30% for a ligand's own motion. Some that are given still lie among the slab's own phonons, and would mix with them.", "assignments": "Our code makes the assignments, by each bond's share of the potential energy and the bends' kinetic energies. Shares are rough for bends, and for bonds in a ring or a bridge, so a name with a share under half is unsure too. “On” lists a group's bonded neighbours, and a dash says nothing of a bond's order. Symmetric and antisymmetric compare a bridge's bonds to like atoms, and otherwise the like bonds of the atom that is named first. A skeletal bend changes the directions of the named atom's bonds to heavy atoms. Its share is scaled down above 1100 cm⁻¹, where such motion is mostly recoil. A group is called hydrogen-bonded if its H points towards a C, N, O or F within 2.2 Å, and weakly so within 2.6 Å. Those limits are 2.3 and 2.9 Å for a heavier chalcogen or halogen, and 1.8 and 2.05 Å for a hydride. A force constant is the Cartesian one between the bond's two atoms, along the bond, and not a valence one.", "intensities": "An intensity is the usual double-harmonic one, per mole of cells, for only the named directions of the field. The normal one is from the slope of the whole cell's dipole, so it includes the slab's screening, and is that for a field in the vacuum. The in-plane one sums both directions, from PBEsol's Born charges by perturbation theory, with no dipole correction. These are rough on so few k-points, and what their sum misses zero by is taken off the slab's own heavy atoms.", "anharmonicity": "“With anharmonicity” is an estimate for stretches of H, which takes each bond as a Morse oscillator whose exponent is from DFT's forces at ±0.06 Å, with one exponent for all of a carbon's H. It's rough for hydrogen-bonded groups."}, "known_errors": ["Against 27 measured bands of groups on oxides and nitrides, mostly as powders or films, r²SCAN+rVV10's wavenumbers (with anharmonicity for stretches of H, and otherwise harmonic) are a median 1.5% off, or 27 cm⁻¹, with 11 too high. 25 are within 6%, and the worst is 9% off. Of 24 differences of 20 cm⁻¹ or more between like bands, 19 have the right sign, and their median error is 60%. 2 more measured bands couldn't be matched with a calculated one. 1 hadn't finished, and couldn't turn the verdict. That missed our marks, which were a median of 2.5%, nine in ten within 6%, four signs in five, and differences to 50%.", "Intensities weren't checked on surfaces. In 21 measured bands of 8 small gases, r²SCAN+rVV10's are a median 18% off, and lie between 0.7 and 1.6 times the measured ones, which are themselves unsure by 10 to 20%.", "On 10 structures, letting one more shell of atoms move moved the bands above 1200 cm⁻¹ by a median of under 0.1% (at most 0.9%), and moved or split the lower ones by a median 0.7% (at most 7.4%). The former's intensities of over 10 km/mol changed by a median of under 1% (at most 87%).", "On 10 structures, a cutoff of 800 eV with finer grids (or on a metal a finer k-mesh and semicore shells) moved the bands above 1200 cm⁻¹ by a median 0.4% (at most 0.9%), and moved or split the lower ones by a median 0.2% (at most 2.1%). The former's intensities of over 10 km/mol changed by a median 3% (at most 25%).", "Wavenumbers are unscaled, and are for this one structure at rest, with its periodic images moving in phase. Overtones, Fermi resonances, line widths, temperature, other conformers and sites, and coupling to groups that are held are all left out."], "on_this_surface": {"moving_atoms": "H₈O₈", "modes_given": "24 of 48", "bands": [{"assignment": "O–H stretch of OH on two Sr", "at": "O113 O114 O115 O116", "modes": 4, "harmonic_per_cm": {"r²SCAN+rVV10": 3842, "rev-vdW-DF2": 3721, "PBEsol": 3752}, "with_anharmonicity_per_cm": 3654, "harmonic_with_D_per_cm": 2797, "normal_intensity_km_per_mol": {"r²SCAN+rVV10": 21, "rev-vdW-DF2": 23, "PBEsol": 29}, "in_plane_intensity_km_per_mol": {"PBEsol": 0.0}, "bond_Å": {"r²SCAN+rVV10": 0.959, "rev-vdW-DF2": 0.969, "PBEsol": 0.968}, "force_constant_eV_per_Å2": 51.3}, {"assignment": "O–H stretch of hydrogen-bonded OH on two Sr and Ti", "at": "O105 O106 O107 O108", "modes": 4, "harmonic_per_cm": {"r²SCAN+rVV10": 2770, "rev-vdW-DF2": 2668, "PBEsol": 2448}, "range_per_cm": [2767, 2787], "by_field_per_cm": {"normal": 2787, "in_plane": 2767}, "harmonic_with_D_per_cm": 2028, "normal_intensity_km_per_mol": {"r²SCAN+rVV10": 1000, "rev-vdW-DF2": 980, "PBEsol": 1100}, "in_plane_intensity_km_per_mol": {"PBEsol": 6900}, "bond_Å": {"r²SCAN+rVV10": 1.012, "rev-vdW-DF2": 1.024, "PBEsol": 1.04}, "force_constant_eV_per_Å2": 28.3, "hydrogen_bond": "1.55 Å from H to O"}, {"assignment": "bend of OH on two Sr and Ti", "at": "O105 O106 O107 O108", "modes": 4, "harmonic_per_cm": {"r²SCAN+rVV10": 1184, "rev-vdW-DF2": 1164, "PBEsol": 1225}, "harmonic_with_D_per_cm": 853, "normal_intensity_km_per_mol": {"r²SCAN+rVV10": 2.6, "rev-vdW-DF2": 1.3, "PBEsol": 0.3}, "in_plane_intensity_km_per_mol": {"PBEsol": 540}}, {"assignment": "bend of OH on two Sr and Ti", "at": "O105 O106 O107 O108", "modes": 4, "harmonic_per_cm": {"r²SCAN+rVV10": 1064, "rev-vdW-DF2": 1048, "PBEsol": 1104}, "range_per_cm": [1063, 1081], "harmonic_with_D_per_cm": 760, "normal_intensity_km_per_mol": {"r²SCAN+rVV10": 0.0, "rev-vdW-DF2": 0.0, "PBEsol": 0.0}, "in_plane_intensity_km_per_mol": {"PBEsol": 280}}, {"assignment": "Ti–O stretch of OH on two Sr and Ti", "at": "O105 O106 O107 O108", "share_percent": 45, "mixed_with": "symmetric Sr–O stretch of OH on two Sr and Ti (25%); skeletal bend at OH on two Sr and Ti (16%)", "coupling_percent": 6, "modes": 3, "harmonic_per_cm": {"r²SCAN+rVV10": 466, "rev-vdW-DF2": 458, "PBEsol": 484}, "range_per_cm": [466, 471], "harmonic_with_D_per_cm": 451, "normal_intensity_km_per_mol": {"r²SCAN+rVV10": 1.1, "rev-vdW-DF2": 1.8, "PBEsol": 3.5}, "in_plane_intensity_km_per_mol": {"PBEsol": 55}, "bond_Å": {"r²SCAN+rVV10": 2.088, "rev-vdW-DF2": 2.105, "PBEsol": 2.069}, "force_constant_eV_per_Å2": 1.5}, {"assignment": "bend of OH on two Sr", "at": "O113 O114 O115 O116", "share_percent": 68, "mixed_with": "Ti–O stretch of OH on two Sr and Ti (11%); skeletal bend at OH on two Sr and Ti (10%)", "modes": 5, "harmonic_per_cm": {"r²SCAN+rVV10": 453, "rev-vdW-DF2": 458, "PBEsol": 454}, "range_per_cm": [452, 482], "harmonic_with_D_per_cm": 328, "normal_intensity_km_per_mol": {"r²SCAN+rVV10": 0.1, "rev-vdW-DF2": 0.0, "PBEsol": 0.1}, "in_plane_intensity_km_per_mol": {"PBEsol": 380}}], "strongest_left_out_for_their_coupling": ["Ti–O stretch of OH on two Sr and Ti", "bend of OH on two Sr"], "agreement": "rev-vdW-DF2's wavenumbers lie a mean 1.8% below r²SCAN+rVV10's, and it agrees on the order of 1 of 1 pair of bands 20 to 200 cm⁻¹ apart. PBEsol's wavenumbers lie a mean 0.4% below r²SCAN+rVV10's, and it agrees on the order of 1 of 1 pair of bands 20 to 200 cm⁻¹ apart.", "positions_Å": "O105 8.57 2.44 15.15; O106 14.07 7.94 15.15; O107 5.19 0.32 15.15; O108 10.69 5.83 15.14; H109 5.69 -0.18 15.87; H110 11.19 5.32 15.87; H111 8.07 2.94 15.87; H112 13.57 8.44 15.87; O113 6.62 -1.13 16.67; O114 12.12 4.37 16.67; O115 7.13 3.88 16.67; O116 12.63 9.38 16.67; H117 6.55 -1.06 17.62; H118 12.05 4.45 17.62; H119 7.20 3.81 17.62; H120 12.71 9.31 17.62"}, "run_times": ["r²SCAN+rVV10 relaxation in VASP, after a rough warm-up in PBEsol (120 atoms): 3,439 s on 32 vCPUs (AMD EPYC).", "r²SCAN+rVV10 force constants and dipole derivatives by finite differences in VASP, after a rough warm-up in PBEsol, 4 runs (120 atoms): 8,844 to 11,717 s each on 32 vCPUs (AMD EPYC, Intel Xeon).", "rev-vdW-DF2 relaxation in VASP, after a rough warm-up in PBEsol (120 atoms): 3,605 s on 32 vCPUs (AMD EPYC).", "rev-vdW-DF2 force constants and dipole derivatives by finite differences in VASP, after a rough warm-up in PBEsol, 2 runs (120 atoms): 6,089 to 7,921 s each on 32 vCPUs (AMD EPYC).", "PBEsol relaxation in VASP, after a rough warm-up in PBEsol (120 atoms): 3,316 s on 32 vCPUs (AMD EPYC).", "PBEsol force constants and dipole derivatives by finite differences in VASP, after a rough warm-up in PBEsol, 2 runs (120 atoms): 7,200 to 7,453 s each on 32 vCPUs (AMD EPYC).", "PBEsol Born charges by perturbation theory in VASP, after a rough warm-up in PBEsol (120 atoms): 6,017 s on 32 vCPUs (Intel Xeon)."]}